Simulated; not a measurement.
{"fragment": "CHC(O)CH2O", "formula": "C3H3O2", "face": "Cu(111)", "about": "Part of a network of reactions for the thermal atomic layer deposition of Cu on itself. The slab was cut from the crystal at rev-vdW-DF2's lattice (a = 3.608 Å), and is 6.2 Å thick, with its lowest 50% of atoms held. In rev-vdW-DF2's tests of this slab with Cl, CO and an adatom, a finer k-mesh than the energies' moved an energy of adsorption by up to 0.02 eV (1.4%), a wider cell (where the site was the same) by 0.03 eV (2.2%), and more held layers by 0.04 eV (3.0%), where the percentages are of those energies' mean size.", "method": "Plane-wave PAW DFT. rev-vdW-DF2 made the structures and vibrations, from starts that learned potentials proposed, and r²SCAN+rVV10, optB88-vdW and RPBE are single points on those structures. optB88-vdW is close kin to rev-vdW-DF2, so their agreement shows little, and RPBE has no dispersion, so it binds large fragments too weakly. A star marks what is adsorbed. Each fragment is alone in its cell on a clean face, where a film that grows is crowded and rough. Energies are electronic, with no zero-point energy unless they say so. The slab is Cu64, with its lowest 32 atoms held, in a cell of 0.90 nm² by 22.5 Å, with a dipole correction. Its k-mesh is 2×2 shifted for structures and 4×4 shifted for energies, which are extrapolated from a Gaussian smearing of 0.2 eV. Each energy had a search for lower electronic states. rev-vdW-DF2's also tested for a magnet, and the other methods have spin only where it found one. Free molecules and solids were relaxed in rev-vdW-DF2 too, in cells and meshes of their own, and each method has one cutoff for them and the slab. Atoms count as bonded within 1.22 times the sum of their covalent radii plus 0.1 Å, and hollows of different stacking aren't told apart. Wavenumbers are with the slab held still, so by the reduced mass the stretch of a bond to one of its atoms is too low, by up to about half where that atom is much the lighter.", "search": "The learned potential PET-MAD relaxed 112 starts, which were made by docking it at random sites. It then tried 96 changes to the lowest. Another learned potential relaxed 144 more starts. DFT relaxed 4 of the proposed structures.", "known_errors": ["Against 9 binding energies of H, O and small molecules on Ru, Rh and Ir, derived from measurements, the mean absolute error was 0.33 eV (29% of the mean size) in rev-vdW-DF2, 0.49 (43%) in r²SCAN+rVV10, 0.33 (29%) in optB88-vdW and 0.29 (25%) in RPBE. In rev-vdW-DF2, all of them were too strong. RPBE's error is mostly that of NH₃ and two alkanes, which it binds too weakly or not at all. In rev-vdW-DF2, 7 differences between them of over 0.2 eV (0.61 on average) were 25% off, and 100% had the right sign. So rev-vdW-DF2 missed our pass mark (0.2 eV and 25%, with differences under 50% off and 85% right in sign). Trends between faces are barely tested. No measured case had a halogen, a precursor or a large ligand, or was on Mo or a compound.", "A random 75 early fragments were searched again, about three times as hard and from another seed. In rev-vdW-DF2 that found a state over 0.1 eV lower (3% of a mean formation energy) in 6 of them, by at most 0.8 eV. The larger ones among them had had about 50 to 65 starts on PET-MAD, where later ones have 112."], "first_starts_that_became_something_else_on_PET-MAD": {"CHC(O)CHO* + H*": 10, "cyclo[C(CH)(O)CH2O]*": 2}, "formation_energy_eV": {"reaction": "3 CH4(g) + 2 H2O(g) → CHC(O)CH2O* + 6.5 H2(g)", "rev-vdW-DF2": 5.02, "r²SCAN+rVV10": 5.02, "optB88-vdW": 4.89, "RPBE": 6.84, "range": "1.95 eV, 36% of their mean size (0.13 eV without RPBE)", "signs": "agree"}, "in_rev-vdW-DF2": {"bonded": "C to 3 Cu; C to 1 Cu; O to 2 Cu (×2)", "bonds_to_the_slab_Å": {"C1–Cu(s)": [1.97, 2.15, 2.33], "C3–Cu(s)": [2.15], "O4–Cu(s)": [2.1, 2.12], "O8–Cu(s)": [1.97, 2.06]}, "own_bonds_Å": {"C1–H2": 1.11, "C1–C3": 1.41, "C3–O4": 1.33, "C3–C5": 1.52, "C5–H6": 1.1, "C5–H7": 1.1, "C5–O8": 1.44}, "bader_charge_e": -1.39, "bader_charges_e": {"C1": -0.39, "H2": 0.02, "C3": 0.54, "O4": -1.08, "C5": 0.5, "H6": 0.03, "H7": 0.02, "O8": -1.02}, "work_function_eV": {"clean": 5.02, "with_it": 4.74}, "d_band_centre_of_the_bonded_atoms_when_clean_eV": -2.44, "largest_move_of_a_slab_atom_Å": 0.2, "wavenumbers_cm-1": "112 148 190 233 256 320 321 343 485 586 685 737 854 918 966 1036 1167 1227 1288 1325 1428 2892 2921 2971", "poses_and_their_eV_above_it_on_the_structures_mesh": [["C to 3 Cu; C to 1 Cu; O to 2 Cu (×2)", 0.0], ["C to 3 Cu; C to 1 Cu; O to 1 Cu; O to 2 Cu", 0.09], ["C to 3 Cu; C to 1 Cu; O to 1 Cu; O to 2 Cu", 0.12], ["C to 3 Cu; O to 3 Cu", 0.21]], "structure_Å": "C1 0.00 0.00 1.52; H2 0.79 0.53 2.07; C3 -0.12 -1.34 1.92; O4 -1.16 -2.11 1.60; C5 1.05 -2.05 2.60; H6 0.69 -2.93 3.15; H7 1.56 -1.36 3.29; O8 1.99 -2.48 1.60; Cu(s) 1.56 0.89 0.02; Cu(s) 0.34 -1.28 -0.17; Cu(s) -1.07 0.90 0.14; Cu(s) -2.36 -1.34 0.05; Cu(s) -1.02 -3.58 0.07; Cu(s) 2.87 -1.35 0.12; Cu(s) 1.54 -3.62 0.06"}, "run_times": ["a search for a fragment's poses with the learned potential PET-MAD (72 atoms): 507 s on 16 vCPUs (AMD EPYC).", "relaxations with a learned potential, and not DFT (72 atoms): 41 s on one shared H100.", "rev-vdW-DF2 relaxation of a slab, 5 runs (64 to 72 atoms): 33 to 176 s each on 16 vCPUs (AMD EPYC, Intel Xeon).", "rev-vdW-DF2 single point on a slab, with a search for lower electronic states, 4 runs (64 to 72 atoms): 61 to 390 s each on 16 vCPUs (AMD EPYC, Intel Xeon).", "r²SCAN+rVV10 single point on a slab, with a search for lower electronic states, 2 runs (64 to 72 atoms): 156 to 418 s each on 16 vCPUs (AMD EPYC, Intel Xeon).", "optB88-vdW single point on a slab, with a search for lower electronic states, 2 runs (64 to 72 atoms): 51 to 118 s each on 16 vCPUs (AMD EPYC, Intel Xeon).", "RPBE single point on a slab, with a search for lower electronic states, 2 runs (64 to 72 atoms): 42 to 44 s each on 16 vCPUs (AMD EPYC).", "rev-vdW-DF2 force constants of an adsorbate by finite differences in the DFT code, 2 runs (72 atoms): 418 to 434 s each on 16 vCPUs (AMD EPYC)."]}